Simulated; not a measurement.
{"formula": "B2AsP", "space_group": "P-4m2", "property": "point defect", "of": {"defect": "interstitial As"}, "method": {"name": "HSE06 supercell at one k-point, with the atoms held where r²SCAN left them after a search in PBEsol, and corrected for its size", "program": "VASP 6.6.1, with our DFT code for the band gap and the permittivities, and pydefect 0.10.1 for the correction"}, "notes": ["Charges from +1 to −3 were calculated, in a supercell of 68 atoms whose images lie 9.9 Å apart. There, at one mean-value k-point, away from Γ, VASP relaxed 22 defect structures with PBEsol, and then, with r²SCAN, the best at each charge that the defect held. A relaxation stops, often at its first step in the second functional, once it is predicted to gain under 4 meV more in the first or 8 meV in the second, and that gain is counted. One that runs out of steps may have up to 50 meV left. The size correction (after Kumagai and Oba) uses a static permittivity of 9.1 to 9.2 by axis.", "Each charge's spin was chosen at a k-point that splits degenerate levels, and in PBEsol unless another came close there, so a higher one may be the true one. Only its likeliest places were calculated, so a lower one may have been missed. Only the nearest neighbours are listed, so longer bonds may be left out.", "The remaining notes are on the crystal's structure and ground state.", "The gap in r²SCAN is typically 20 to 30% too narrow, by our tests."], "caution": "Some of these results are doubtful; see the notes after them.", "structure": {"cell": {"a": 3.293, "c": 4.661}, "sites": [["B", "2g", 0, 0.5, 0.2624], ["As", "1a", 0, 0, 0], ["P", "1c", 0.5, 0.5, 0.5]], "relaxed_in": "r²SCAN", "starting_structure": "a calculated one from the Alexandria database"}, "values": {"host_band_gap_eV": 1.8, "stable_charges": [1, 0, -1], "transition_levels": [{"charges": "+1/0", "above_valence_band_eV": 0.18, "below_conduction_band_eV": 1.62}, {"charges": "0/-1", "above_valence_band_eV": 0.99, "below_conduction_band_eV": 0.81}]}, "ground_state": {"method": "r²SCAN", "program": "our DFT code", "energy_above_hull_meV_per_atom": 29, "magnetic_order": "none"}, "notes_on_the_results": {"notes": ["VASP then ran HSE06 on four of the defect's structures and on the perfect cell, with the atoms held. Those are the states that were stable in r²SCAN or might become so, and the hybrid hasn't tested any other charge. The valence-band top is the perfect cell's highest level, moved by r²SCAN's step from its k-point to the true top, and the gap of 1.8 eV is HSE06's by our DFT code.", "As the Fermi level rises through the gap, the defect's charge goes from +1 to 0, then −1. (+1/0) lies 0.18 eV above the valence-band top and 1.62 eV below the conduction-band bottom. (0/−1) lies 0.99 eV above the valence-band top and 0.81 eV below the conduction-band bottom.", "Counting from the valence-band top, the study from r²SCAN's energies, in the same gap, has (+1/0) at 0.25 eV; (0/−1) at 1.04 eV.", "At a charge of −1, it has 2 B at 1.95 to 1.99 Å and 1 P at 2.06 Å, and one P atom has moved 1.1 Å away from it. At a charge of 0, with one unpaired electron and 53% of the atoms' spin on one As, it has 2 B at 1.94 to 1.98 Å and 1 P at 2.04 Å, and one P atom has moved 1.2 Å away from it. At a charge of +1, it has 2 B at 1.93 to 1.97 Å and 1 P at 2.03 Å, and one P atom has moved 1.2 Å away from it.", "At a charge of +1, HSE06 leaves a force of 0.7 eV/Å, net of any in the perfect cell, on an atom, so that state might gain up to some tenths of an eV by relaxing."], "on_the_method": {"known_error": "This sort of defect wasn't checked systematically, but donors' levels deeper than 0.1 eV were 0.3 eV from measured ones on average, and anion vacancies' 0.5 eV."}}, "run_times": {"this_property": ["Our DFT code, r²SCAN single point (4 atoms, 245 k-points): 5 s on 4 vCPUs (Intel Xeon).", "Our DFT code, HSE06 single point with band energies (4 atoms, 256 k-points, bands at 3 k-points): 16 s on 16 vCPUs (Intel Xeon).", "Our DFT code, r²SCAN single point with band energies (4 atoms, 567 k-points, bands at 4 k-points): 7 s on 4 vCPUs (Intel Xeon).", "Our DFT code, r²SCAN DFPT Γ-point phonons, permittivity and Born charges with their ground state (4 atoms, 490 k-points, 1,690-point k-mesh for the density and further k-points of its own for the field's response): 53 s on 4 vCPUs (AMD EPYC).", "pydefect, finite-size charge corrections, 27 runs: 2 to 3 s each on 4 vCPUs (AMD EPYC), summing to 76 s.", "Its runs, timed or not, include those on the perfect crystal, and the semilocal search for the defect's structures."]}}